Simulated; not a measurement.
{"title": "Selective deposition: HfCp₂Cl₂ [dichlorobis(cyclopentadienyl)hafnium] on a layer of the inhibitor AcOH [acetic acid] on amorphous HfO₂ with 6.7 OH per nm²", "layer": {"each_molecule_binds_by": "AcOH + OH* → C₂H₃O₂* + H₂O", "note": "The layer is taken as given here, whether or not it would form and last at a process's temperature."}, "notation": "A star marks what is bound to the surface, and an inhibitor's group is written as its formula in square brackets.", "series": [{"series": "Selective deposition: HfCp₂Cl₂ [dichlorobis(cyclopentadienyl)hafnium] on a layer of AcOH [acetic acid] on each surface", "what_changes": "the surface"}, {"series": "Selective deposition: each precursor on a layer of AcOH [acetic acid] on amorphous HfO₂ with 6.7 OH per nm²", "what_changes": "the precursor"}, {"series": "Selective deposition: HfCp₂Cl₂ [dichlorobis(cyclopentadienyl)hafnium] on a layer of each inhibitor on amorphous HfO₂ with 6.7 OH per nm²", "what_changes": "the inhibitor"}], "method": {"slab": "The slab was cut from a glass that the learned potential PET-MAD-S 1.6 quenched from the melt, and that r²SCAN+rVV10 relaxed to zero stress. Its lower part is held, and carries three split water molecules. That potential placed the water, and annealed the slab, and r²SCAN+rVV10 then chose among several forms. Learned potentials proposed the layer's packing. For this record DFT relaxed all but the 49 held atoms of the slab's 145 (Hf₂₈C₁₆H₃₀O₇₁), in a periodic cell of 11.05 by 10.82 Å at 92° (1.19 nm²) that is 32.5 Å high. Those atoms and that height are the full layer's.", "dft": "Plane-wave PAW DFT, with a cutoff of 540 eV (around which the plane waves fade out), the Γ point alone, Gaussian smearing of 0.01 eV and a dipole correction. Each gas is one molecule in a box, at the same cutoff. Structures were converged on r²SCAN+rVV10's own forces, to 0.05 eV/Å, or at worst 0.1, unless a doubt says otherwise, by our optimiser, in which a learned potential only chooses the next point. Each energy is then a single point with a search for lower electronic states, magnetic ones included. The values in HSE06-D3(BJ), optB88-vdW, rev-vdW-DF2 and ωB97M-V are such single points on r²SCAN+rVV10's structures, and not those methods' own minima or saddles.", "search": "The structures were proposed by the potential PET-MAD (PET-MAD-S 1.6, learned from r²SCAN without spin), with D3(BJ) added. For binding, the whole precursor was dropped on the layer from up to 32 starts, and the lowest were briefly annealed with the layer. A reaction's own start counts as bound too, unless the potential's way in to it has a hump that would hinder it. A lower start behind such a hump is noted, or listed as a reaction if it binds by over 1.8 eV. Each search's energies count from the lowest, in DFT, of a few forms of the layer alone, among them any lower one that it had itself made. These reactions were searched, unless a note says otherwise: the sort that is fastest on the clean face and up to two others, at the roomiest places that the layer leaves, and the likeliest of a few sorts of attack on the inhibitor. For each, the precursor was lowered into the layer from up to 32 starts, held with its bonds half made, and annealed. The lowest structures were climbed to saddles, or scanned along those bonds. Where the top was low, the precursor was also drawn back out by stages, to look for a higher point on its way in. DFT then converged the best path's top and its products, but didn't follow the path between them. A saddle has a negative curvature in DFT along the reacting bonds, and may have soft unstable motions besides. Where none was reached, the top is a structure that springs held, without the springs' energy, which can lie above or below the true saddle. Where the way in has a top too, the values are for the one whose free energy at 500 K is estimated to be higher, and each rate takes whichever is higher by its own method and temperature. One search or more was repeated with springs that keep the face's reacting atoms or the attacked inhibitor in place, as its first path had strayed. That can also bar a real path, such as one that pulls an atom out of the face. A second learned potential also annealed some of the best structures, and its structure is used where DFT found that clearly lower. A lower pose or path, or another reaction altogether, may exist.", "states": "All of these are r²SCAN+rVV10's, unless a key names another method. An atom's number is its place in the cell, and a bonded neighbour is any atom within about 1.3 times the sum of the covalent radii, which at a saddle can be a mere contact. Energies count from the surface before the step, with any arriving gas far away. A slab's gap and edges are those of the whole thin slab at its k-points, surface states and underside included, so they aren't the material's own. The dipole is the whole cell's, and is positive where its positive end is on top. The room above a site is the mean distance to the inhibitors' nearest heavy atom from points 1.5, 3 and 4.5 Å above it, each counted up to 6 Å. Positions are those of the precursor and the atoms that hold it, with the vacuum along +z.", "rates": "Rates are by transition-state theory, from each named method's energies on r²SCAN+rVV10's structures, with a value for each temperature. The spread is the range of the methods' logarithms. rev-vdW-DF2 and optB88-vdW are close kin, so their agreement shows little. Gases are ideal, with their translation, rigid rotation, symmetry number and spin. Estimated vibrations come from a rule of ours, which turns a gas's rigid motions into soft vibrations and is fitted to calculated ones, so their prefactors are only typical ones. On 919 calculated states, most of them outside that fit, it misses the free energy's thermal part by 12% on average (about 13-fold in a rate at 280 °C), and by far more with bulky ligands, so it's shifted to match a like calculated state where there is one. For a bulky precursor that is bonded or reacting on an insulator's layer, that shift instead comes from fits of ours to how tightly its structure is held, made on about 4,000 calculated states. With each face left out in turn, they miss those states' thermal part by 5% on average (about threefold in a rate at 250 °C). They're less sure in the most crowded states, and at a top that is no saddle. Every site is taken to cover 0.2 nm², to match the calculated one, to ignore its neighbours and to trap each molecule that strikes it while it's empty. Desorption follows from that by detailed balance. “At once” marks a constant over kT/h, about 10¹³ s⁻¹, where this theory fails and no spread is given. A reaction's rate is how fast an unreacted site is converted for good, if that were its only reaction. A product can fall back until its by-product leaves, or until a further step uses it up, which is assumed to take a second. Only the time that a site spends unreacted is counted, so a rate can exceed that step's. The rate includes the wait for a molecule, so it can't exceed the collisions, and methods that all reach that limit may still differ on the barrier. Tunnelling, other conformers and a weakly bound molecule's free gliding are left out, so the spread isn't the whole error. These are single steps on an ideal face, and not rates of growth."}, "known_errors": ["This method's transition states missed our check against measurements: r²SCAN+rVV10 put 18 of 19, mostly of small molecules on silicon and metals, lower against the gas than experiments do, and was off by 0.38 eV on average (76% of their mean size, or 3.7 decades in a rate at 250 °C), and rev-vdW-DF2 by 0.30 eV (59%). A second check judged r²SCAN+rVV10's mean errors by pass marks that we fixed beforehand. Its measurements are mostly of small molecules, and its desorptions mostly of weakly bound ones, near 200 K. The 55 free-energy barriers to desorption from metals were 22% off, mostly too high, which passes, but is no better than guessing one value for all (rev-vdW-DF2 was 30% off, mostly too low, and misses). Without Au and Ag r²SCAN+rVV10's error is 32%, which would miss. The 31 on bare oxides and graphite were 18% off, which passes (rev-vdW-DF2 was 29% off, and misses). The 20 prefactors of desorption were 1.5 decades off, mostly too high, which only just passes, but is no better than guessing one value for all. The 16 free-energy barriers to a first reaction on metals were 26% off, mostly too low, which misses (rev-vdW-DF2 was 26% off, mostly too low, and misses). The 14 free-energy barriers to a layer's decomposition on metals were 51% off, mostly too high, which misses, and is no better than guessing one value for all (rev-vdW-DF2 was 50% off, and misses). The worst was four times too high, in a perfect layer that left its fragments no free site, and 3 more layers gave no value. The 10 chances that a precursor reacts at a collision were 4.2 decades off, too high in 8, which misses, and is no better than guessing one value for all (rev-vdW-DF2 was 4.0 decades off, too high in 8, and misses). About half of those references are our estimates from the dose that saturates a face, whereas the calculation is for its best site. The 12 chances that H₂ or CH₄ reacts at a collision with a metal were 1.6 decades off, too high in 12, which passes (rev-vdW-DF2 was 1.0 decades off, too high in 10, and passes). The 43 full layers' densities were 27% off, which misses. On metals the outcome was right for 42 of 43 molecules that react on heating, and 18 of 27 that leave whole, which misses. Another 5 of its slowest cases hadn't ended. No rate was checked for a precursor of Mo, Ru or Hf, on a native oxide, or for any precursor on a layer.", "The layer is one packing in a small periodic cell, on an ideal slab, and a missing molecule repeats in every cell. A real layer has a range of gaps, and boundaries and dirt, and can spread aside to make room. A co-reactant can also change it, as by hydrolysing a silane's remaining ligands. So these numbers don't say whether a real film grows. No barrier in a layer has been checked against a measurement.", "Forty cases on layers were searched again, from another seed and with twice the effort. In r²SCAN+rVV10, 76 bound states moved by 0.06 eV on average (5% of the binding), and three were lower by 0.2 to 0.9 eV. 126 reactions' tops moved by 0.15 eV (13% of their mean distance from the gas's level): 12 were lower by 0.2 to 1.3 eV, and 14 higher by 0.2 to 1.0. So the fastest rate at 250 °C moved over a hundredfold on 17 of 75 faces. Both searches share their potentials and their rules for sites, and can miss the same path.", "Outside the rates, energies are electronic ones, extrapolated to no smearing, with no zero-point, thermal or entropy terms and no spin–orbit coupling. They hold for this slab and coverage, and the slab's size wasn't varied for this case.", "These are calculated steps on ideal slabs, and no forecast of whether or where a film grows, even where the methods agree. A rule that we built on such steps called 22 of 50 published cases of selective deposition rightly (44%), where always saying “no selectivity” gets 25."], "doubts": ["This is one patch of 1.2 nm² of one glass, whose sites differ from each other and from other patches'."], "on_the_full_layer": {"the_layer_alone": {"room_above_the_roomiest_site_Å": 2.4, "gap_eV": {"r²SCAN+rVV10": 3.91, "HSE06-D3(BJ)": 5.05}, "band_edges_from_the_vacuum_eV": {"r²SCAN+rVV10": {"highest_filled": -5.44, "lowest_empty": -1.53}, "HSE06-D3(BJ)": {"highest_filled": -6.12, "lowest_empty": -1.07}}, "dipole_e_Å": 0.71}, "binding": {"value": {"quantity": "adsorption energy of the whole precursor, which is negative where it binds", "eV": {"r²SCAN+rVV10": -0.92, "HSE06-D3(BJ)": -0.98, "optB88-vdW": -1.14, "rev-vdW-DF2": -0.83, "ωB97M-V": -1.06}, "agreement": "The slab's 5 methods with dispersion agree on the sign, and span 0.31 eV, or 34% of r²SCAN+rVV10's value."}, "held_by": "no bond or hydrogen bond, going by distances", "shortest_distances_Å": {"its Cl to an inhibitor's H": 2.66}, "height_of_its_Hf_above_the_undisturbed_layer's_highest_heavy_atom_Å": 1.8, "bader_charge_of_the_bound_molecule_e": 0.01}, "reactions": [{"sort": "an attack at the O that anchors the inhibitor, with a ligand going to the face's Hf", "equation": "[C₂H₃O₂]* + HfCp₂Cl₂ → Cl* + [C₂H₃O₂]Hf(C₅H₅)₂Cl*"}], "not_searched": ["The layer leaves no site for exchange of its Cl with the face's O–H.", "The layer leaves no site for exchange of its C₅H₅ with the face's O–H.", "The clean face's reaction HfCp₂Cl₂ → HfC₁₀H₁₀Cl* + Cl* wasn't searched here.", "The clean face's reaction HfCp₂Cl₂ → Hf(C₅H₅)₂Cl* + Cl* wasn't searched here."], "rates": {"celsius": [150, 250, 350], "gas_pressure_Pa": 10, "log10_collisions_with_a_site_per_second": [4.1, 4.1, 4.0], "the_whole_molecule": {"vibrations": "estimated", "entropy_of_adsorption_J_per_mol_K_at_250_C_and_1_bar": -187, "desorption": {"log10_prefactor_per_second_at_250_C": 17.6, "arrhenius_activation_energy_eV_at_250_C": {"r²SCAN+rVV10": 0.81, "rev-vdW-DF2": 0.72, "optB88-vdW": 1.02, "HSE06-D3(BJ)": 0.87, "ωB97M-V": 0.95}, "log10_rate_constant_per_second": {"r²SCAN+rVV10": [8.0, 9.9, 11.1], "rev-vdW-DF2": [9.1, 10.7, 11.8], "optB88-vdW": [5.4, 7.8, 9.3], "HSE06-D3(BJ)": [7.3, 9.3, 10.6], "ωB97M-V": [6.3, 8.5, 9.9], "spread": [3.7, 2.9, 2.5]}}, "log10_share_of_sites_taken_if_it_did_not_react": {"r²SCAN+rVV10": [-3.9, -5.8, -7.1], "rev-vdW-DF2": [-5.0, -6.7, -7.8], "optB88-vdW": [-1.3, -3.7, -5.3], "HSE06-D3(BJ)": [-3.2, -5.2, -6.6], "ωB97M-V": [-2.2, -4.4, -5.9], "spread": [3.7, 3.0, 2.5]}}, "reactions": [{"equation": "[C₂H₃O₂]* + HfCp₂Cl₂ → Cl* + [C₂H₃O₂]Hf(C₅H₅)₂Cl*, where the inhibitor's group is in square brackets", "note": "By r²SCAN+rVV10 at 150 °C its product mostly falls back, so its rate rests on the assumed further step, and would be higher if that is quicker.", "vibrations": "estimated", "over_its_transition_state_from_the_bound_molecule": {"log10_prefactor_per_second_at_250_C": 11.4, "arrhenius_activation_energy_eV_at_250_C": {"r²SCAN+rVV10": 1.35, "rev-vdW-DF2": 1.34, "optB88-vdW": 1.31, "HSE06-D3(BJ)": 1.31, "ωB97M-V": 1.34}, "log10_rate_constant_per_second": {"r²SCAN+rVV10": [-4.7, -1.6, 0.5], "rev-vdW-DF2": [-4.4, -1.4, 0.7], "optB88-vdW": [-4.1, -1.1, 0.9], "HSE06-D3(BJ)": [-4.1, -1.2, 0.9], "ωB97M-V": [-4.5, -1.5, 0.6], "spread": [0.6, 0.5, 0.4]}}, "log10_reverse_rate_constant_per_second": {"r²SCAN+rVV10": [10.6, 11.0, 11.3], "rev-vdW-DF2": [11.4, 11.7, 11.9], "optB88-vdW": [11.2, 11.5, 11.8], "HSE06-D3(BJ)": [10.8, 11.2, 11.4], "ωB97M-V": [10.3, 10.8, 11.1], "spread": [1.1, 0.9, 0.8]}, "log10_rate_of_first_reaching_its_product_per_site_per_second": {"r²SCAN+rVV10": [-8.5, -7.4, -6.5], "rev-vdW-DF2": [-9.4, -8.1, -7.1], "optB88-vdW": [-5.4, -4.9, -4.4], "HSE06-D3(BJ)": [-7.3, -6.4, -5.7], "ωB97M-V": [-6.7, -5.9, -5.3], "spread": [4.0, 3.2, 2.7]}, "log10_rate_per_site_per_second": {"r²SCAN+rVV10": [-19.1, -18.4, -17.9], "rev-vdW-DF2": [-20.9, -19.8, -19.1], "optB88-vdW": [-16.7, -16.4, -16.2], "HSE06-D3(BJ)": [-18.1, -17.6, -17.2], "ωB97M-V": [-16.9, -16.6, -16.4], "spread": [4.2, 3.4, 2.9]}}]}}, "on_the_layer_with_one_molecule_missing": {"the_layer_alone": {"room_above_the_roomiest_site_Å": 2.8, "gap_eV": {"r²SCAN+rVV10": 3.95, "HSE06-D3(BJ)": 5.07}, "band_edges_from_the_vacuum_eV": {"r²SCAN+rVV10": {"highest_filled": -5.09, "lowest_empty": -1.15}, "HSE06-D3(BJ)": {"highest_filled": -5.76, "lowest_empty": -0.68}}, "dipole_e_Å": 0.92}, "binding": {"value": {"quantity": "adsorption energy of the whole precursor, which is negative where it binds", "eV": {"r²SCAN+rVV10": -0.76, "HSE06-D3(BJ)": -0.82, "optB88-vdW": -0.97, "rev-vdW-DF2": -0.68, "ωB97M-V": -0.88}, "agreement": "The slab's 5 methods with dispersion agree on the sign, and span 0.29 eV, or 38% of r²SCAN+rVV10's value."}, "held_by": "no bond or hydrogen bond, going by distances", "shortest_distances_Å": {"its H to an inhibitor's O": 2.19}, "height_of_its_Hf_above_the_undisturbed_layer's_highest_heavy_atom_Å": 2.3, "bader_charge_of_the_bound_molecule_e": 0.0, "notes_on_the_results": {"doubts": ["The precursor binds less strongly here than on the full layer. That layer's pose was tried here too, less the missing molecule, and did worse than there."]}}, "reactions": [{"sort": "exchange of its Cl with the face's O–H", "equation": "O–H* + HfCp₂Cl₂ → O–Hf(C₅H₅)₂Cl* + HCl"}, {"sort": "exchange of its C₅H₅ with the face's O–H", "equation": "O–H* + HfCp₂Cl₂ → O–Hf(C₅H₅)Cl₂* + CpH"}, {"sort": "an attack at the O that anchors the inhibitor, with a ligand going to the face's Hf", "equation": "[C₂H₃O₂]* + HfCp₂Cl₂ → Cl* + [C₂H₃O₂]Hf(C₅H₅)₂Cl*", "outcome": "DFT converged a saddle. On the way in between the inhibitors, the potential found no hump that lay above both its own top of the reaction and a level 1.1 eV under the gas.", "doubts": ["Some of these results are doubtful; see the notes after them."], "values": [{"quantity": "energy of the saddle, from the layer and the gas apart", "eV": {"r²SCAN+rVV10": 0.6, "HSE06-D3(BJ)": 0.58, "optB88-vdW": 0.35, "rev-vdW-DF2": 0.72, "ωB97M-V": 0.33}, "agreement": "The slab's 5 methods with dispersion agree on the sign, and span 0.39 eV, or 65% of r²SCAN+rVV10's value."}, {"quantity": "barrier, from the bound precursor to the saddle", "eV": {"r²SCAN+rVV10": 1.36, "HSE06-D3(BJ)": 1.4, "optB88-vdW": 1.32, "rev-vdW-DF2": 1.4, "ωB97M-V": 1.21}, "agreement": "The slab's 5 methods with dispersion span 0.19 eV, or 14% of r²SCAN+rVV10's value."}, {"quantity": "reaction energy with all the products on the surface, from the layer and the gas apart", "eV": {"r²SCAN+rVV10": 0.28, "HSE06-D3(BJ)": 0.27, "optB88-vdW": 0.09, "rev-vdW-DF2": 0.43, "ωB97M-V": 0.05}, "agreement": "The slab's 5 methods with dispersion agree on the sign, and span 0.38 eV, or 136% of r²SCAN+rVV10's value."}], "states": [{"state": "the reaction's top", "energy_eV": 0.6, "lengths_Å": {"Hf141–O95": 2.11, "Cl162–Hf55": 2.77, "Hf141–Cl162": 3.06}, "height_of_its_Hf_above_the_undisturbed_layer's_highest_heavy_atom_Å": 0.5, "other_changes_among_the_surface's_own_bonds": "Hf80–C128 and Hf80–O130 formed, and Hf72–O95 parted", "bonded_neighbours_Å": {"Hf55": "O78 1.98, O90 2.08, O51 2.14, O136 2.18, O102 2.21, O130 2.32, Cl162 2.77", "O95": "C93 1.27, Hf141 2.11", "Hf141": "O95 2.11, Cl163 2.47, Cl162 3.06, 10 C at 2.48 to 2.55", "Cl162": "Hf55 2.77, Hf141 3.06"}, "bader_charges_e": {"Hf55": 2.73, "O95": -1.31, "Hf141": 2.33, "Cl162": -0.72}, "gap_eV": {"r²SCAN+rVV10": 3.06, "HSE06-D3(BJ)": 4.1}, "dipole_e_Å": 0.94}, {"state": "the products on the surface", "energy_eV": 0.28, "lengths_Å": {"Hf141–O95": 2.06, "Cl162–Hf55": 2.61, "Hf141–Cl162": 3.93}, "height_of_its_Hf_above_the_undisturbed_layer's_highest_heavy_atom_Å": 0.7, "other_changes_among_the_surface's_own_bonds": "Hf80–C128 and Hf80–O130 formed, and Hf72–O95 parted", "bonded_neighbours_Å": {"Hf55": "O78 1.97, O90 2.05, O51 2.19, O136 2.21, O102 2.22, O130 2.35, Cl162 2.61", "O95": "C93 1.29, Hf141 2.06", "Hf141": "O95 2.06, Cl163 2.41, 10 C at 2.46 to 2.53", "Cl162": "Hf55 2.61, Hf72 2.69"}, "bader_charges_e": {"Hf55": 2.71, "O95": -1.29, "Hf141": 2.32, "Cl162": -0.69}, "gap_eV": {"r²SCAN+rVV10": 2.52, "HSE06-D3(BJ)": 3.57}, "dipole_e_Å": 1.19}], "notes_on_the_results": {"doubts": ["Its saddle wasn't followed down to the reactants and the products."]}}], "not_searched": ["The clean face's reaction HfCp₂Cl₂ → HfC₁₀H₁₀Cl* + Cl* wasn't searched here.", "The clean face's reaction HfCp₂Cl₂ → Hf(C₅H₅)₂Cl* + Cl* wasn't searched here."], "rates": {"celsius": [150, 250, 350], "gas_pressure_Pa": 10, "log10_collisions_with_a_site_per_second": [4.1, 4.1, 4.0], "the_whole_molecule": {"vibrations": "estimated", "entropy_of_adsorption_J_per_mol_K_at_250_C_and_1_bar": -187, "desorption": {"log10_prefactor_per_second_at_250_C": 17.6, "arrhenius_activation_energy_eV_at_250_C": {"r²SCAN+rVV10": 0.65, "rev-vdW-DF2": 0.57, "optB88-vdW": 0.85, "HSE06-D3(BJ)": 0.71, "ωB97M-V": 0.77}, "log10_rate_constant_per_second": {"r²SCAN+rVV10": [9.9, 11.4, 12.4], "rev-vdW-DF2": [10.9, 12.2, 13.1], "optB88-vdW": [7.5, 9.4, 10.7], "HSE06-D3(BJ)": [9.2, 10.8, 11.9], "ωB97M-V": [8.5, 10.3, 11.4], "spread": [3.4, 2.8, 2.4]}}, "log10_share_of_sites_taken_if_it_did_not_react": {"r²SCAN+rVV10": [-5.8, -7.3, -8.3], "rev-vdW-DF2": [-6.8, -8.1, -9.0], "optB88-vdW": [-3.4, -5.4, -6.7], "HSE06-D3(BJ)": [-5.1, -6.8, -7.9], "ωB97M-V": [-4.4, -6.2, -7.4], "spread": [3.4, 2.7, 2.3]}}, "reactions": [{"equation": "O–H* + HfCp₂Cl₂ → O–Hf(C₅H₅)₂Cl* + HCl"}, {"equation": "O–H* + HfCp₂Cl₂ → O–Hf(C₅H₅)Cl₂* + CpH"}, {"equation": "[C₂H₃O₂]* + HfCp₂Cl₂ → Cl* + [C₂H₃O₂]Hf(C₅H₅)₂Cl*, where the inhibitor's group is in square brackets", "note": "By r²SCAN+rVV10 at 150 °C its product mostly falls back, so its rate rests on the assumed further step, and would be higher if that is quicker.", "vibrations": "estimated", "over_its_transition_state_from_the_bound_molecule": {"log10_prefactor_per_second_at_250_C": 11.3, "log10_rate_constant_per_second": {"r²SCAN+rVV10": [-4.6, -1.6, 0.5], "rev-vdW-DF2": [-5.1, -1.9, 0.2], "optB88-vdW": [-4.1, -1.1, 0.9], "HSE06-D3(BJ)": [-5.1, -2.0, 0.2], "ωB97M-V": [-2.9, -0.2, 1.7], "spread": [2.2, 1.8, 1.5]}}, "log10_rate_per_site_per_second_if_it_were_the_only_reaction": {"r²SCAN+rVV10": [-19.4, -18.6, -18.0], "rev-vdW-DF2": [-21.2, -20.1, -19.3], "optB88-vdW": [-17.1, -16.8, -16.5], "HSE06-D3(BJ)": [-19.3, -18.5, -17.9], "ωB97M-V": [-16.7, -16.4, -16.2], "spread": [4.5, 3.7, 3.1]}}]}}, "run_times": ["annealing of the layer with the learned potential PET-MAD and D3(BJ), 2 runs (140 to 145 atoms): 490 to 502 s each on 16 vCPUs (AMD EPYC).", "search for the precursor's poses on the layer with the learned potential PET-MAD and D3(BJ), 2 runs (163 to 168 atoms): 752 to 893 s each on 16 vCPUs (AMD EPYC).", "search for the precursor's reaction in the layer with the learned potential PET-MAD and D3(BJ), 5 runs (163 to 168 atoms): 2,481 to 4,561 s each on 16 vCPUs (AMD EPYC, Intel Xeon).", "r²SCAN+rVV10 relaxation of a molecule in the DFT code, with the learned potential PET-MAD choosing the steps (23 atoms): 36 s on 16 vCPUs (AMD EPYC).", "r²SCAN+rVV10 single point of a molecule in the DFT code, with a search for lower electronic states (23 atoms): 37 s on 16 vCPUs (AMD EPYC).", "r²SCAN+rVV10 relaxation, with the learned potential PET-MAD choosing the steps, 23 runs (140 to 168 atoms): 30 to 272 s each on 16 vCPUs (AMD EPYC, Intel Xeon).", "anneals by molecular dynamics, and relaxations with a learned potential, and not DFT, 9 runs (163 to 168 atoms): 141 to 199 s each on one shared H100.", "r²SCAN+rVV10 single point, with a search for lower electronic states, 18 runs (140 to 168 atoms): 150 to 592 s each on 16 vCPUs (AMD EPYC, Intel Xeon).", "r²SCAN+rVV10 search for a saddle in the DFT code, with the learned potential PET-MAD choosing the steps, 6 runs (163 to 168 atoms): 202 to 964 s each on 16 vCPUs (AMD EPYC, Intel Xeon).", "rev-vdW-DF2 single point, with a search for lower electronic states, 3 runs (140 to 145 atoms): 76 to 171 s each on 16 vCPUs (AMD EPYC, Intel Xeon).", "optB88-vdW single point, with a search for lower electronic states, 3 runs (140 to 145 atoms): 68 to 129 s each on 16 vCPUs (AMD EPYC, Intel Xeon).", "HSE06-D3(BJ) single point, with a search for lower electronic states, 2 runs (140 to 145 atoms): 21 to 23 s each on one H200.", "ωB97M-V single point, with a search for lower electronic states (145 atoms): 51 s on one H100.", "rev-vdW-DF2 single point of a molecule in the DFT code, with a search for lower electronic states (23 atoms): 25 s on 16 vCPUs (AMD EPYC).", "optB88-vdW single point of a molecule in the DFT code, with a search for lower electronic states (23 atoms): 30 s on 16 vCPUs (AMD EPYC).", "HSE06-D3(BJ) single point of a molecule in the DFT code, with a search for lower electronic states (23 atoms): 10 s on one H200.", "ωB97M-V single point of a molecule in the DFT code, with a search for lower electronic states (23 atoms): 17 s on one H200.", "rev-vdW-DF2 single points on 3 structures in the DFT code, with a search for lower electronic states (168 atoms): 708 s on 16 vCPUs (Intel Xeon).", "optB88-vdW single points on 3 structures in the DFT code, with a search for lower electronic states (168 atoms): 290 s on 16 vCPUs (AMD EPYC).", "HSE06-D3(BJ) single points on 3 structures in the DFT code, with a search for lower electronic states (168 atoms): 4,793 s on 16 vCPUs (Intel Xeon).", "ωB97M-V single points on 3 structures in the DFT code, with a search for lower electronic states (168 atoms): 10,764 s on 16 vCPUs (Intel Xeon).", "r²SCAN+rVV10 relaxation of a molecule in the DFT code, with the learned potential PET-MAD choosing the steps, 2 runs (2 to 11 atoms): 15 to 29 s each on 8 vCPUs (AMD EPYC).", "r²SCAN+rVV10 single point of a molecule in the DFT code, with a search for lower electronic states, 2 runs (2 to 11 atoms): 16 to 53 s each on 8 vCPUs (AMD EPYC).", "HSE06-D3(BJ) single point, with a search for lower electronic states (140 atoms): 955 s on 16 vCPUs (Intel Xeon).", "ωB97M-V single point, with a search for lower electronic states (140 atoms): 3,305 s on 16 vCPUs (Intel Xeon).", "ωB97M-V single point, with a search for lower electronic states (140 atoms): 54 s on one H200.", "rev-vdW-DF2 single point of a molecule in the DFT code, with a search for lower electronic states, 2 runs (2 to 11 atoms): 15 to 24 s each on 8 vCPUs (AMD EPYC).", "optB88-vdW single point of a molecule in the DFT code, with a search for lower electronic states, 2 runs (2 to 11 atoms): 11 to 17 s each on 8 vCPUs (AMD EPYC).", "HSE06-D3(BJ) single point of a molecule in the DFT code, with a search for lower electronic states, 2 runs (2 to 11 atoms): 14 to 21 s each on 8 vCPUs (AMD EPYC).", "ωB97M-V single point of a molecule in the DFT code, with a search for lower electronic states, 2 runs (2 to 11 atoms): 35 to 65 s each on 8 vCPUs (AMD EPYC).", "rev-vdW-DF2 single points on 9 structures in the DFT code, with a search for lower electronic states (163 atoms): 3,226 s on 16 vCPUs (Intel Xeon).", "optB88-vdW single points on 9 structures in the DFT code, with a search for lower electronic states (163 atoms): 971 s on 16 vCPUs (Intel Xeon).", "HSE06-D3(BJ) single points on 9 structures in the DFT code, with a search for lower electronic states (163 atoms): 9,118 s on 16 vCPUs (Intel Xeon).", "a run of the DFT code that needed more memory (163 atoms): 3,065 s on 16 vCPUs (AMD EPYC).", "ωB97M-V single points on 9 structures in the DFT code, with a search for lower electronic states (163 atoms): 18,764 s on 32 vCPUs (Intel Xeon)."]}